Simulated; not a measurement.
{"formula": "Ba2Pd6InSi", "space_group": "R-3m", "property": "Bader charges", "method": {"name": "r²SCAN, with Bader's analysis of the density", "program": "our DFT code", "known_error": "In our tests on over 100 crystals, our DFT code's and VASP's mean charges of an element differed by 0.01 e in the median, and by about 0.3 e at most, in perchlorates, where our DFT code's match a calculation with all the electrons."}, "notes": ["A Bader charge is not an oxidation state: in a salt it's usually smaller, and in an alloy it also counts how the atoms share the space.", "Our own script averages the atoms' charges, and gives any maximum of the density on a bond between two like atoms of a non-metal or metalloid to those atoms.", "Electrons between the atoms, as in an electride, count as an atom's unless the density has a maximum there."], "structure": {"cell": {"a": 6.616, "c": 17.868}, "sites": [["Ba", "6c", 0, 0, 0.2832], ["Pd", "18h", 0.1394, 0.8606, 0.1201], ["In", "3a", 0, 0, 0], ["Si", "3b", 0, 0, 0.5]], "relaxed_in": "r²SCAN", "starting_structure": "a calculated one from the Alexandria database"}, "values": {"mean_charges_e": {"Ba": 1.34, "Pd": -0.64, "In": 0.33, "Si": 0.83}, "mean_basin_volumes_Å3": {"Ba": 27.7, "Pd": 22.7, "In": 21.5, "Si": 12.8}}, "ground_state": {"method": "r²SCAN", "program": "our DFT code", "energy_above_hull_meV_per_atom": 30, "magnetic_order": "none"}, "run_times": {"this_property": ["Our DFT code, r²SCAN single point with Bader charges (10 atoms, 432 k-points): 25 s on 4 vCPUs (AMD EPYC)."]}}